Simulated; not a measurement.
{"formula": "SbB2O4F", "space_group": "P3_2", "property": "Seebeck coefficient against doping and temperature", "of": {"carriers": "holes"}, "method": {"name": "Boltzmann equation at a constant relaxation time, on HSE06's bands with spin–orbit coupling, as our own script fitted them to its levels and r²SCAN's", "program": "The DFT code and BoltzTraP2 26.3.1", "known_error": "In our only tests with gaps over 1 eV in r²SCAN, on three oxides and TiCoSb, whose gaps reach 2.2 eV, it fell short of all 14 measured coefficients, typically by a third."}, "notes": ["BoltzTraP2 interpolated the bands from 138 k-points that symmetry leaves distinct, and misses further points near the edges by about 1 meV.", "Each mass is that of one parabolic band with as many holes and the same conductivity or Seebeck coefficient.", "The values without an axis are for grains of all orientations side by side.", "While one sign of carrier conducts, the coefficient depends on how the relaxation time changes with energy, and not on its length. The second set of values has scattering in proportion to the density of states, which in doped crystals missed measurements by more, nearly always falling short, and sometimes had the wrong sign.", "Doping only moves the Fermi level in the static crystal's bands, which is crude at 10²¹ per cm³. Phonon drag and polarons are left out, and whether the crystal can be so doped or so heated isn't calculated.", "The remaining notes are on the crystal's structure and ground state.", "The gap in r²SCAN is typically 20 to 30% too narrow, by our tests.", "With spin–orbit coupling a gap in r²SCAN is usually too narrow, so it needn't be nearer the real one than the gap without."], "caution": "Some of these results are doubtful; see the notes after them.", "structure": {"cell": {"a": 6.771, "c": 6.382}, "sites": [["Sb", "3a", 0.0338, 0.2754, 0], ["B", "3a", 0.0331, 0.3039, 0.4401], ["B", "3a", 0.5434, 0.3077, 0.993], ["O", "3a", 0.0711, 0.9003, 0.6349], ["O", "3a", 0.3132, 0.1435, 0.9247], ["O", "3a", 0.4546, 0.0521, 0.6129], ["O", "3a", 0.5547, 0.2884, 0.2202], ["F", "3a", 0.2252, 0.4737, 0.5441]], "relaxed_in": "r²SCAN", "starting_structure": "a guess, made by putting other elements into another crystal's structure, and relaxing or resizing it with learned potentials"}, "values": {"net_doping_per_cm3": [1e+18, 1e+19, 1e+20, 1e+21], "seebeck_coefficient_microvolt_per_K": {"300 K": [665, 467, 272, 100], "600 K": [749, 551, 354, 165], "900 K": [792, 594, 396, 201]}, "seebeck_coefficient_with_scattering_by_density_of_states_microvolt_per_K": {"300 K": [607, 409, 217, 64], "600 K": [699, 501, 304, 120], "900 K": [751, 553, 356, 166]}, "seebeck_coefficient_by_axis_microvolt_per_K": {"a": {"300 K": [661, 463, 268, 97], "600 K": [746, 547, 350, 162], "900 K": [790, 591, 393, 199]}, "c": {"300 K": [676, 478, 283, 107], "600 K": [758, 559, 362, 171], "900 K": [797, 599, 401, 205]}}, "conductivity_over_relaxation_time_1e18_per_ohm_m_s": {"300 K": [0.013, 0.13, 1.3, 10], "600 K": [0.0096, 0.096, 0.94, 8.3], "900 K": [0.0075, 0.075, 0.74, 6.7]}, "conductivity_over_relaxation_time_by_axis_1e18_per_ohm_m_s": {"a": {"300 K": [0.014, 0.14, 1.3, 10], "600 K": [0.0098, 0.098, 0.96, 8.3], "900 K": [0.0075, 0.075, 0.75, 6.8]}, "c": {"300 K": [0.012, 0.12, 1.1, 10], "600 K": [0.0091, 0.091, 0.9, 8.2], "900 K": [0.0073, 0.073, 0.73, 6.7]}}, "fermi_level_below_the_valence_band_top_eV": {"300 K": [-0.14, -0.08, -0.02, 0.07], "600 K": [-0.34, -0.22, -0.1, 0.04], "900 K": [-0.56, -0.38, -0.2, -0.01]}, "conductivity_mass_in_electron_masses": {"300 K": [2.1, 2.2, 2.2, 2.7], "600 K": [2.9, 2.9, 3.0, 3.4], "900 K": [3.8, 3.8, 3.8, 4.2]}, "seebeck_mass_in_electron_masses": {"300 K": [3.8, 3.8, 3.8, 3.6], "600 K": [3.6, 3.6, 3.6, 3.5], "900 K": [3.4, 3.4, 3.4, 3.2]}, "highest_power_factor_over_relaxation_time_1e10_W_per_m_K2_s": {"300 K": 13, "600 K": 23, "900 K": 27}, "doping_at_that_power_factor_per_cm3": {"300 K": 4e+20, "600 K": 9e+20, "900 K": 1e+21}, "seebeck_coefficient_at_that_power_factor_microvolt_per_K": {"300 K": 166, "600 K": 174, "900 K": 201}, "gap_of_these_bands_eV": 5.54}, "ground_state": {"method": "r²SCAN", "program": "dft", "energy_above_hull_meV_per_atom": 8, "magnetic_order": "none"}, "notes_on_the_results": {"notes": ["The bands are r²SCAN's, corrected by a fit to HSE06's own levels at 36 k-points. Near the edges the fit misses a point that is left out of it by about 2 meV, on average.", "The bands have a gap of 5.54 eV, against a gap of 4.68 eV in r²SCAN with spin–orbit coupling.", "Within 0.3 eV of their top, the valence bands have maxima at L (3 valleys) and at L (one valley, 0.16 eV lower). Valleys with a barrier of under 15 meV between them count as one.", "The highest power factor is sought among the dopings of 10¹⁷ to 10²¹ per cm³ that give the coefficient the carriers' own sign, and leave the Fermi level within 0.5 eV of the gap. At 900 K it is still rising at one of those limits."]}, "run_times": {"this_property": ["r²SCAN+SOC single point with band energies, 5 runs (24 atoms, 4×4×4 k-mesh): from 18 s (bands at 6 k-points) to 75 s (bands at 67 k-points) on 16 vCPUs, summing to 3.2 min.", "Gaussian-process model of a hybrid's correction to the bands, 3 runs: 2 s each on 4 vCPUs (AMD EPYC), summing to 6 s.", "HSE06+SOC single point with band energies, 3 runs (24 atoms, 18 k-points, light settings): from 4.5 min (bands at 9 k-points) to 5.2 min (bands at 12 k-points) on 16 vCPUs, summing to 14 min.", "BoltzTraP2, band interpolation and Boltzmann transport (24 atoms, 18 bands, 138 irreducible k-points): 8 s on 4 vCPUs (AMD EPYC).", "BoltzTraP2, band interpolation and search for valleys (24 atoms, 18 bands, 138 irreducible k-points): 3 s on 4 vCPUs (AMD EPYC).", "Together these used 4.7 vCPU-hours."]}}